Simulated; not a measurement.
{"formula": "Eu3Ag2", "space_group": "P4/mbm", "property": "surface energy and work function", "of": {"face": "(1 1 0)", "termination": "half a plane of Eu, with Eu at 0.99 Å beneath it as cut"}, "method": {"name": "r²SCAN on a slab", "program": "dft", "known_error": "In our r²SCAN tests on four faces of Fe and Ni, work functions were 0.25 to 1.0 eV too low, and Fe's mean surface energy matched measurement; other magnets' are untested."}, "notes": ["The slab was started in the crystal's magnetic order, and no other was tried at the face.", "The surface stress is rough: in our test on one face of a metal, it went from 0.8 to 1.9 N/m with the mesh and the thickness.", "The moments are sizes, for each element's outermost atoms, however deep those lie. Each is within a sphere whose radius is about 0.4 of its atom's shortest bond, so a change in that bond at the face changes the value by that alone.", "The cut leaves half of one plane on each side, and a face that ends in a whole plane can have very different values.", "The cut breaks 15.5 Eu–Ag (3.32 to 3.33 Å) and 15.5 Eu–Eu (3.81 Å) bonds per nm², for the two new faces together.", "The slab is bare and stoichiometric. A learned potential (PET-OMat) chose its cut and starting positions, from which r²SCAN relaxed it. A reconstruction may have been missed, and no other thickness was tried.", "The remaining notes are on the crystal's structure and ground state.", "r²SCAN puts Eu's filled 4f levels too high, which narrows the gap of a compound of divalent Eu or closes it, and its volume can be 5% too small.", "r²SCAN can choose the wrong magnetic order in a metal."], "caution": "The crystal's structure or ground state is in some doubt; see the notes after the results.", "values": {"surface_energy_J_per_m2": 0.68, "work_function_eV": 2.69, "tensile_surface_stress_averaged_over_directions_N_per_m": 0.4, "outer_atoms_move_out_from_slab_middle_A": {"Eu": 0.0}, "moment_within_spheres_of_topmost_atoms_μB": {"Eu": 7.04}, "their_moment_within_spheres_in_the_crystal_μB": {"Eu": 7.05}}, "structure": {"cell": {"a": 8.396, "c": 4.357}, "sites": [["Eu", "2a", 0, 0, 0], ["Eu", "4h", 0.1662, 0.6662, 0.5], ["Ag", "4g", 0.377, 0.877, 0]], "relaxed_in": "r²SCAN", "starting_structure": "a measured one from the Crystallography Open Database", "slab": {"atoms": 20, "thickness_A": 11.9, "surface_cell": {"a": 4.36, "b": 11.87, "gamma": 90.0}}}, "ground_state": {"method": "r²SCAN", "program": "dft", "energy_above_hull_meV_per_atom": 2, "magnetic_order": "ferromagnetic"}, "notes_on_the_results": {"notes": ["Another cut of this face gives 0.67 J/m², as the mean of its two sides.", "The remaining notes are on the crystal's structure and ground state.", "Learned potentials relaxed some other structures of this formula and put them higher, and DFT didn't calculate them, so one may still be lower."]}, "run_times": {"this_property": ["The learned potential PET-OMat, first guess at the structure, which DFT may not use (10 atoms): 8 s on 4 vCPUs (Intel Xeon).", "The learned potential PET-OMat, screening and relaxations of candidate slabs, 3 runs (at most 96 atoms): from 31 s (1 face) to 3.3 min (11 faces) on 16 vCPUs (AMD EPYC), summing to 4.4 min.", "r²SCAN relaxation in a fixed cell, 5 runs (spin-polarised, cell with vacuum): from 2.2 min (20 atoms, 36 k-points, 4 steps) to 7.2 min (40 atoms, 18 k-points, 4 steps) on 16 vCPUs (Intel Xeon), summing to 23 min.", "r²SCAN single point, 9 runs (spin-polarised): from 43 s (10 atoms, 728 k-points) to 8.9 min (40 atoms, 39 k-points, cell with vacuum) on 16 vCPUs, summing to 39 min.", "Together these used 18 vCPU-hours.", "These runs were for 5 cuts of its faces together."]}}